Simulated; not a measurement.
{"series": "Be on Al in GaAlAs₂", "what_changes": "the dopant's concentration, and with it the shape of its ordered array", "about": "These values are gathered from the members' own records, and the series may have further members that aren't given here. A pair of members is compared in the methods that have both. The methods disagree on it if two put it in opposite orders, each by more than any stated margin, and it's otherwise too close to tell if one is within that margin. Signs are counted likewise. A percentage is null where the mean size is within the margin. Agreement between methods doesn't show that they're right.", "quantities": [{"quantity": "free electrons for each dopant, with holes negative", "methods_and_checks": ["Plane-wave PAW calculations in VASP 6.6.1 (our patched build) of ordered supercells with the undoped lattice, on r²SCAN's structures (with rVV10 in a layered host), with no spin–orbit coupling. Our own script unfolds their bands onto the host's."], "members": [{"member": "3.12% of the Al sites (3.4×10²⁰ cm⁻³)", "r²SCAN": -1.0, "TASK": -1.0, "LAK": -1.0}, {"member": "6.25% of the Al sites (6.8×10²⁰ cm⁻³)", "HSE06": -1.0, "r²SCAN": -1.0, "TASK": -1.0, "LAK": -1.0}, {"member": "12.5% of the Al sites (1.4×10²¹ cm⁻³)", "HSE06": -1.0, "r²SCAN": -1.0, "TASK": -1.0, "LAK": -1.0}], "agreement": {"margin": 0.15, "all methods": {"on_each_member's_sign": {"agree": 3, "disagree": 0}, "on_each_pair's_order": {"agree": 0, "disagree": 0, "too_close_to_tell": 3}}, "TASK against r²SCAN": {"on_each_member's_sign": {"agree": 3, "disagree": 0}, "on_each_pair's_order": {"agree": 0, "disagree": 0, "too_close_to_tell": 3}, "mean_difference": 0.0, "mean_absolute_difference_as_percent_of_the_mean_size": 0.0, "mean_absolute_difference_in_changes_between_members_as_percent_of_their_mean_size": null}, "LAK against r²SCAN": {"on_each_member's_sign": {"agree": 3, "disagree": 0}, "on_each_pair's_order": {"agree": 0, "disagree": 0, "too_close_to_tell": 3}, "mean_difference": 0.0, "mean_absolute_difference_as_percent_of_the_mean_size": 0.0, "mean_absolute_difference_in_changes_between_members_as_percent_of_their_mean_size": null}, "HSE06 against r²SCAN": {"on_each_member's_sign": {"agree": 2, "disagree": 0}, "on_each_pair's_order": {"agree": 0, "disagree": 0, "too_close_to_tell": 1}, "mean_difference": 0.0, "mean_absolute_difference_as_percent_of_the_mean_size": 0.0, "mean_absolute_difference_in_changes_between_members_as_percent_of_their_mean_size": null}}}, {"quantity": "the change in the gap between the host's band edges, at the undoped lattice, in eV", "methods_and_checks": ["Plane-wave PAW calculations in VASP 6.6.1 (our patched build) of ordered supercells with the undoped lattice, on r²SCAN's structures (with rVV10 in a layered host), with no spin–orbit coupling. Our own script unfolds their bands onto the host's. None of these functionals has the carriers' dynamical screening, which narrows a real doped crystal's gap, and only the hybrid has part of their exchange. The gap's narrowing by carriers missed our check: for Si in β-Ga₂O₃ and Zn in GaAs, HSE06 gave only about 12% of that inferred from measurements, and the meta-GGAs about 5%. For 11 isovalent dopants in tetrahedral hosts and In₂O₃, HSE06's change of gap, with the lattice free, always had the measured sign, and a median error of 0.02 eV, or 18% (15 to 34% in the meta-GGAs). It missed our check on the differences between one host's dopants. The array's shape matters. For 147 dopants in two shapes of cell, scaled to one concentration, r²SCAN's change of gap differed by a median of 0.012 eV (28% of it), and for one in ten by over 0.04 eV, or more than its own size. The edges are the host's own, at Γ and at R, and each is the mean of any states that the dopant splits, at one k-point of the cell. Its own states, a split-off one or another valley may lie further into the gap."], "members": [{"member": "3.12% of the Al sites (3.4×10²⁰ cm⁻³)", "r²SCAN": -0.023, "TASK": -0.025, "LAK": -0.027}, {"member": "6.25% of the Al sites (6.8×10²⁰ cm⁻³)", "HSE06": -0.064, "r²SCAN": -0.034, "TASK": -0.04, "LAK": -0.041}, {"member": "12.5% of the Al sites (1.4×10²¹ cm⁻³)", "HSE06": -0.096, "r²SCAN": -0.059, "TASK": -0.065, "LAK": -0.071}], "agreement": {"margin": 0.01, "all methods": {"on_each_member's_sign": {"agree": 3, "disagree": 0}, "on_each_pair's_order": {"agree": 3, "disagree": 0}}, "TASK against r²SCAN": {"on_each_member's_sign": {"agree": 3, "disagree": 0}, "on_each_pair's_order": {"agree": 3, "disagree": 0}, "mean_difference": -0.00467, "mean_absolute_difference_as_percent_of_the_mean_size": 12.1, "mean_absolute_difference_in_changes_between_members_as_percent_of_their_mean_size": 11.1}, "LAK against r²SCAN": {"on_each_member's_sign": {"agree": 3, "disagree": 0}, "on_each_pair's_order": {"agree": 3, "disagree": 0}, "mean_difference": -0.00767, "mean_absolute_difference_as_percent_of_the_mean_size": 19.8, "mean_absolute_difference_in_changes_between_members_as_percent_of_their_mean_size": 22.2}, "HSE06 against r²SCAN": {"on_each_member's_sign": {"agree": 2, "disagree": 0}, "on_each_pair's_order": {"agree": 1, "disagree": 0}, "mean_difference": -0.0335, "mean_absolute_difference_as_percent_of_the_mean_size": 72.0, "mean_absolute_difference_in_changes_between_members_as_percent_of_their_mean_size": 28.0}}}, {"quantity": "the change in the gap once the lattice is free, in eV", "methods_and_checks": ["Plane-wave PAW calculations in VASP 6.6.1 (our patched build) of ordered supercells with the undoped lattice, on r²SCAN's structures (with rVV10 in a layered host), with no spin–orbit coupling. Our own script unfolds their bands onto the host's. None of these functionals has the carriers' dynamical screening, which narrows a real doped crystal's gap, and only the hybrid has part of their exchange. The gap's narrowing by carriers missed our check: for Si in β-Ga₂O₃ and Zn in GaAs, HSE06 gave only about 12% of that inferred from measurements, and the meta-GGAs about 5%. For 11 isovalent dopants in tetrahedral hosts and In₂O₃, HSE06's change of gap, with the lattice free, always had the measured sign, and a median error of 0.02 eV, or 18% (15 to 34% in the meta-GGAs). It missed our check on the differences between one host's dopants. The array's shape matters. For 147 dopants in two shapes of cell, scaled to one concentration, r²SCAN's change of gap differed by a median of 0.012 eV (28% of it), and for one in ten by over 0.04 eV, or more than its own size. The edges are the host's own, at Γ and at R, and each is the mean of any states that the dopant splits, at one k-point of the cell. Its own states, a split-off one or another valley may lie further into the gap. To that is added the undoped host's change of gap, in r²SCAN, under the strain that would free the doped cell."], "members": [{"member": "3.12% of the Al sites (3.4×10²⁰ cm⁻³)", "r²SCAN": -0.01, "TASK": -0.012, "LAK": -0.015}, {"member": "6.25% of the Al sites (6.8×10²⁰ cm⁻³)", "HSE06": -0.037, "r²SCAN": -0.007, "TASK": -0.014, "LAK": -0.015}, {"member": "12.5% of the Al sites (1.4×10²¹ cm⁻³)", "HSE06": -0.043, "r²SCAN": -0.005, "TASK": -0.012, "LAK": -0.018}], "agreement": {"margin": 0.01, "all methods": {"on_each_member's_sign": {"agree": 0, "disagree": 0, "too_close_to_tell": 3}, "on_each_pair's_order": {"agree": 0, "disagree": 0, "too_close_to_tell": 3}}, "TASK against r²SCAN": {"on_each_member's_sign": {"agree": 0, "disagree": 0, "too_close_to_tell": 3}, "on_each_pair's_order": {"agree": 0, "disagree": 0, "too_close_to_tell": 3}, "mean_difference": -0.00533, "mean_absolute_difference_as_percent_of_the_mean_size": null, "mean_absolute_difference_in_changes_between_members_as_percent_of_their_mean_size": null}, "LAK against r²SCAN": {"on_each_member's_sign": {"agree": 0, "disagree": 0, "too_close_to_tell": 3}, "on_each_pair's_order": {"agree": 0, "disagree": 0, "too_close_to_tell": 3}, "mean_difference": -0.00867, "mean_absolute_difference_as_percent_of_the_mean_size": null, "mean_absolute_difference_in_changes_between_members_as_percent_of_their_mean_size": null}, "HSE06 against r²SCAN": {"on_each_member's_sign": {"agree": 0, "disagree": 0, "too_close_to_tell": 2}, "on_each_pair's_order": {"agree": 0, "disagree": 0, "too_close_to_tell": 1}, "mean_difference": -0.034, "mean_absolute_difference_as_percent_of_the_mean_size": null, "mean_absolute_difference_in_changes_between_members_as_percent_of_their_mean_size": null}}}, {"quantity": "the Fermi level's depth into the valence band, in eV", "methods_and_checks": ["Plane-wave PAW calculations in VASP 6.6.1 (our patched build) of ordered supercells with the undoped lattice, on r²SCAN's structures (with rVV10 in a layered host), with no spin–orbit coupling. Our own script unfolds their bands onto the host's. The rise of the absorption edge, or of the Fermi level over the valence edge, missed our check: for 10 donors in oxides and GaN, HSE06's was always above the measured one, by a median of 0.24 eV, or 82%, and the meta-GGAs' by 0.23 to 0.29 eV. It had the right order in 39 of the 41 pairs of one lab's samples that differ by over 0.05 eV. Between two shapes of cell, for 120 donors and acceptors in r²SCAN, the dopant's effect on the Fermi level differed by a median of 0.006 eV (2% of its depth), and for one in ten by over 0.04 eV (9%). Its effect on the mass differed by under 4% of the mass for nine in ten."], "members": [{"member": "3.12% of the Al sites (3.4×10²⁰ cm⁻³)", "r²SCAN": 0.122, "TASK": 0.126, "LAK": 0.12}, {"member": "6.25% of the Al sites (6.8×10²⁰ cm⁻³)", "HSE06": 0.202, "r²SCAN": 0.188, "TASK": 0.195, "LAK": 0.187}, {"member": "12.5% of the Al sites (1.4×10²¹ cm⁻³)", "HSE06": 0.298, "r²SCAN": 0.286, "TASK": 0.294, "LAK": 0.285}], "agreement": {"margin": 0.03, "all methods": {"on_each_member's_sign": {"agree": 3, "disagree": 0}, "on_each_pair's_order": {"agree": 3, "disagree": 0}}, "TASK against r²SCAN": {"on_each_member's_sign": {"agree": 3, "disagree": 0}, "on_each_pair's_order": {"agree": 3, "disagree": 0}, "mean_difference": 0.00633, "mean_absolute_difference_as_percent_of_the_mean_size": 3.2, "mean_absolute_difference_in_changes_between_members_as_percent_of_their_mean_size": 2.4}, "LAK against r²SCAN": {"on_each_member's_sign": {"agree": 3, "disagree": 0}, "on_each_pair's_order": {"agree": 3, "disagree": 0}, "mean_difference": -0.00133, "mean_absolute_difference_as_percent_of_the_mean_size": 0.7, "mean_absolute_difference_in_changes_between_members_as_percent_of_their_mean_size": 0.6}, "HSE06 against r²SCAN": {"on_each_member's_sign": {"agree": 2, "disagree": 0}, "on_each_pair's_order": {"agree": 1, "disagree": 0}, "mean_difference": 0.013, "mean_absolute_difference_as_percent_of_the_mean_size": 5.5, "mean_absolute_difference_in_changes_between_members_as_percent_of_their_mean_size": 2.0}}}, {"quantity": "the holes' optical mass, in free electron masses", "methods_and_checks": ["Plane-wave PAW calculations in VASP 6.6.1 (our patched build) of ordered supercells with the undoped lattice, on r²SCAN's structures (with rVV10 in a layered host), with no spin–orbit coupling. Our own script unfolds their bands onto the host's. The masses missed our check against measured plasma energies: for 10 pairs of host and dopant, HSE06's median error was 32%, and the meta-GGAs' 19 to 34%. In HSE06, Mo in In₂O₃ got no mass, and counts as a miss. P in Ge was within 1%, Sn in In₂O₃ about 10% too light, C in GaAs 45% too heavy, and Nb in SrTiO₃ 65% too light. Two labs' masses for Al in ZnO themselves differ by a factor of 1.8. Between two shapes of cell, for 120 donors and acceptors in r²SCAN, the dopant's effect on the Fermi level differed by a median of 0.006 eV (2% of its depth), and for one in ten by over 0.04 eV (9%). Its effect on the mass differed by under 4% of the mass for nine in ten."], "members": [{"member": "3.12% of the Al sites (3.4×10²⁰ cm⁻³)", "r²SCAN": 0.465, "TASK": 0.462, "LAK": 0.481}, {"member": "6.25% of the Al sites (6.8×10²⁰ cm⁻³)", "HSE06": 0.463, "r²SCAN": 0.481, "TASK": 0.475, "LAK": 0.495}, {"member": "12.5% of the Al sites (1.4×10²¹ cm⁻³)", "HSE06": 0.482, "r²SCAN": 0.502, "TASK": 0.494, "LAK": 0.516}], "agreement": {"margin": 0.04, "all methods": {"on_each_member's_sign": {"agree": 3, "disagree": 0}, "on_each_pair's_order": {"agree": 0, "disagree": 0, "too_close_to_tell": 3}}, "TASK against r²SCAN": {"on_each_member's_sign": {"agree": 3, "disagree": 0}, "on_each_pair's_order": {"agree": 0, "disagree": 0, "too_close_to_tell": 3}, "mean_difference": -0.00567, "mean_absolute_difference_as_percent_of_the_mean_size": 1.2, "mean_absolute_difference_in_changes_between_members_as_percent_of_their_mean_size": null}, "LAK against r²SCAN": {"on_each_member's_sign": {"agree": 3, "disagree": 0}, "on_each_pair's_order": {"agree": 0, "disagree": 0, "too_close_to_tell": 3}, "mean_difference": 0.0147, "mean_absolute_difference_as_percent_of_the_mean_size": 3.0, "mean_absolute_difference_in_changes_between_members_as_percent_of_their_mean_size": null}, "HSE06 against r²SCAN": {"on_each_member's_sign": {"agree": 2, "disagree": 0}, "on_each_pair's_order": {"agree": 0, "disagree": 0, "too_close_to_tell": 1}, "mean_difference": -0.019, "mean_absolute_difference_as_percent_of_the_mean_size": 3.9, "mean_absolute_difference_in_changes_between_members_as_percent_of_their_mean_size": null}}}, {"quantity": "the holes' optical mass over that of the undoped host's rigid bands with as many, less one, in %", "methods_and_checks": ["Plane-wave PAW calculations in VASP 6.6.1 (our patched build) of ordered supercells with the undoped lattice, on r²SCAN's structures (with rVV10 in a layered host), with no spin–orbit coupling. Our own script unfolds their bands onto the host's. Between two shapes of cell, for 120 donors and acceptors in r²SCAN, the dopant's effect on the Fermi level differed by a median of 0.006 eV (2% of its depth), and for one in ten by over 0.04 eV (9%). Its effect on the mass differed by under 4% of the mass for nine in ten."], "members": [{"member": "3.12% of the Al sites (3.4×10²⁰ cm⁻³)", "r²SCAN": 1.0, "TASK": 1.0, "LAK": 1.0}, {"member": "6.25% of the Al sites (6.8×10²⁰ cm⁻³)", "HSE06": 0.0, "r²SCAN": 0.0, "TASK": 0.0, "LAK": 0.0}, {"member": "12.5% of the Al sites (1.4×10²¹ cm⁻³)", "HSE06": -2.0, "r²SCAN": -1.0, "TASK": -1.0, "LAK": -1.0}], "agreement": {"margin": 8.0, "all methods": {"on_each_member's_sign": {"agree": 0, "disagree": 0, "too_close_to_tell": 3}, "on_each_pair's_order": {"agree": 0, "disagree": 0, "too_close_to_tell": 3}}, "TASK against r²SCAN": {"on_each_member's_sign": {"agree": 0, "disagree": 0, "too_close_to_tell": 3}, "on_each_pair's_order": {"agree": 0, "disagree": 0, "too_close_to_tell": 3}, "mean_difference": 0.0, "mean_absolute_difference_as_percent_of_the_mean_size": null, "mean_absolute_difference_in_changes_between_members_as_percent_of_their_mean_size": null}, "LAK against r²SCAN": {"on_each_member's_sign": {"agree": 0, "disagree": 0, "too_close_to_tell": 3}, "on_each_pair's_order": {"agree": 0, "disagree": 0, "too_close_to_tell": 3}, "mean_difference": 0.0, "mean_absolute_difference_as_percent_of_the_mean_size": null, "mean_absolute_difference_in_changes_between_members_as_percent_of_their_mean_size": null}, "HSE06 against r²SCAN": {"on_each_member's_sign": {"agree": 0, "disagree": 0, "too_close_to_tell": 2}, "on_each_pair's_order": {"agree": 0, "disagree": 0, "too_close_to_tell": 1}, "mean_difference": -0.5, "mean_absolute_difference_as_percent_of_the_mean_size": null, "mean_absolute_difference_in_changes_between_members_as_percent_of_their_mean_size": null}}}, {"quantity": "the lattice's mean linear strain over the dopants' density, in Å³", "methods_and_checks": ["r²SCAN in VASP 6.6.1 (our patched build): the stress of an ordered supercell, relaxed at the undoped lattice, over the host's stiffness. Against measured lattices, for 17 dopants in Si, Ge, diamond, GaAs, GaSb and two oxides, the median error in the strain over the dopants' density was 0.25 Å³, or 9%, with every sign right, which passed our check. In those oxides, Nb's in SrTiO₃ was 1% too large, and Sn's in In₂O₃ 37% too small. It has no layered host."], "members": [{"member": "3.12% of the Al sites (3.4×10²⁰ cm⁻³)", "r²SCAN": -3.96}, {"member": "6.25% of the Al sites (6.8×10²⁰ cm⁻³)", "r²SCAN": -3.98}, {"member": "12.5% of the Al sites (1.4×10²¹ cm⁻³)", "r²SCAN": -3.97}]}]}